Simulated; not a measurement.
{"formula": "MgV3O9", "space_group": "C2/c", "property": "phonon spectrum", "method": {"name": "harmonic phonons by finite displacements in r²SCAN", "program": "Our DFT code for the forces and phonopy 4.13 for the interpolation, with our own scripts for the force constants and sums", "known_error": "In our tests of r²SCAN, 11 of 136 crystals with a measured structure had an imaginary mode, and in 7 crystals whose lowest mode was at 20i to 73i cm⁻¹, VASP's lay within 9 cm⁻¹ of it."}, "notes": ["The force constants are from frozen waves at 6 distinct wavevectors, on a superlattice that is at least 14 Å across.", "The electrons are smeared by 0.15 eV, which weakens any anomaly that comes from the Fermi surface.", "The zone's boundary is listed only where a wave doubles the cell.", "The k-points can move a metal's low modes far: in our tests a denser mesh raised one by half in one metal, and made a large imaginary one real in another.", "The spectrum is that of this magnetic state, and weak moments that the real metal lacks could hide an instability.", "The dispersion's lines are in the reciprocal axes of the conventional cell, and run from Γ up to the wave that doubles the primitive cell. A point with * is interpolated, which is least sure for the lowest branches, and can make a real mode imaginary.", "A negative frequency is an imaginary one.", "Wavevectors q are in the reciprocal axes of the conventional cell.", "The remaining notes are on the crystal's structure and ground state.", "Where the moments lie on non-metals, the gap in r²SCAN can be far narrower than a hybrid functional's.", "r²SCAN can choose the wrong magnetic order, or give one to a crystal that really has none."], "caution": "Some of these results are doubtful; see the notes after them.", "values": {"has_imaginary_modes": true, "most_imaginary_frequency_cm-1": -78, "most_imaginary_at": "Γ", "highest_frequency_cm-1": 994, "optical_frequencies_at_gamma_cm-1": [-78, 36, 62, 69, 69, 76, 84, 93, 97, 99, 128, 131, 142, 144, 154, 158, 160, 187, 188, 193, 204, 206, 214, 222, 223, 245, 247, 248, 253, 258, 267, 277, 279, 282, 288, 291, 291, 293, 306, 306, 316, 317, 323, 349, 355, 357, 369, 373, 376, 396, 401, 448, 455, 461, 498, 518, 543, 553, 568, 635, 650, 700, 715, 731, 742, 868, 893, 902, 913, 939, 940, 987, 988, 991, 992], "frequencies_at_zone_boundary_cm-1": {"q = (1/2, 1/2, 1/2)": [-39, 26, 50, 51, 54, 60, 67, 72, 76, 82, 96, 104, 109, 121, 128, 131, 144, 152, 166, 168, 170, 192, 201, 202, 205, 208, 214, 224, 230, 230, 246, 261, 263, 269, 280, 281, 284, 292, 293, 298, 301, 311, 311, 313, 322, 324, 340, 353, 354, 356, 370, 381, 391, 399, 440, 448, 484, 490, 529, 534, 547, 557, 647, 653, 705, 722, 737, 741, 887, 889, 895, 901, 940, 941, 987, 988, 991, 991], "q = (1, 0, 1/2)": [-37, -37, 43, 43, 62, 62, 78, 78, 83, 83, 107, 107, 115, 115, 116, 116, 140, 140, 166, 166, 186, 186, 196, 196, 206, 206, 218, 218, 229, 229, 256, 256, 262, 262, 275, 275, 291, 291, 295, 295, 304, 304, 316, 316, 327, 327, 349, 349, 359, 359, 376, 376, 386, 386, 452, 452, 486, 486, 532, 532, 557, 557, 648, 648, 711, 711, 732, 732, 885, 885, 904, 904, 940, 940, 987, 987, 991, 991], "q = (1/2, 1/2, 0)": [-31, 31, 43, 54, 59, 64, 68, 73, 80, 84, 94, 100, 106, 113, 114, 137, 145, 153, 160, 170, 188, 195, 197, 202, 207, 215, 218, 226, 232, 241, 247, 250, 253, 258, 267, 284, 289, 290, 295, 299, 308, 313, 315, 318, 320, 321, 331, 356, 358, 363, 372, 380, 387, 394, 439, 456, 474, 499, 526, 538, 543, 553, 636, 669, 699, 722, 738, 744, 875, 886, 905, 906, 939, 943, 986, 988, 991, 993], "q = (1, 0, 0)": [6, 41, 60, 60, 64, 68, 79, 82, 84, 90, 91, 93, 113, 116, 125, 132, 141, 149, 163, 170, 174, 183, 187, 194, 208, 222, 223, 226, 227, 235, 240, 248, 261, 272, 274, 280, 280, 288, 292, 306, 308, 308, 315, 316, 322, 327, 331, 348, 350, 365, 378, 379, 388, 391, 454, 458, 468, 502, 520, 524, 537, 557, 632, 676, 707, 729, 731, 746, 880, 880, 893, 923, 937, 942, 987, 987, 990, 992], "q = (0, 0, 1/2)": [18, 18, 39, 39, 57, 57, 62, 62, 91, 91, 96, 96, 108, 108, 119, 119, 144, 144, 159, 159, 183, 183, 205, 205, 211, 211, 223, 223, 241, 241, 246, 246, 262, 262, 282, 282, 285, 285, 295, 295, 311, 311, 313, 313, 319, 319, 337, 337, 364, 364, 380, 380, 394, 394, 450, 450, 479, 479, 533, 533, 540, 540, 652, 652, 716, 716, 746, 746, 884, 884, 904, 904, 940, 940, 989, 989, 991, 991]}, "dispersion_cm-1": {"(ζ, 0, 0)": {"ζ = 0": [-78, 0, 0, 0, 36, 63, 69, 69, 76, 84, 93, 97, 99, 128, 131, 142, 144, 154, 158, 160, 187, 188, 193, 204, 206, 214, 222, 223, 245, 247, 248, 253, 258, 267, 277, 279, 282, 288, 291, 291, 293, 306, 306, 316, 317, 323, 349, 355, 357, 369, 373, 376, 396, 401, 448, 455, 461, 498, 518, 543, 553, 568, 635, 650, 700, 715, 731, 742, 868, 893, 902, 913, 939, 940, 987, 988, 991, 992], "ζ = 1/2*": [-40, 23, 28, 43, 45, 65, 74, 75, 83, 87, 96, 100, 107, 119, 124, 131, 145, 154, 160, 161, 178, 185, 194, 197, 202, 219, 224, 228, 234, 243, 250, 251, 261, 263, 270, 276, 283, 289, 295, 305, 306, 307, 308, 318, 320, 323, 333, 348, 358, 363, 379, 380, 392, 395, 451, 455, 466, 500, 520, 541, 548, 549, 641, 659, 699, 728, 733, 741, 870, 892, 897, 919, 938, 941, 985, 989, 990, 993], "ζ = 1": [6, 41, 60, 60, 64, 68, 79, 82, 84, 90, 91, 93, 113, 116, 125, 132, 141, 149, 163, 170, 174, 183, 187, 194, 208, 222, 223, 226, 227, 235, 240, 248, 261, 272, 274, 280, 280, 288, 292, 306, 308, 308, 315, 316, 322, 327, 331, 348, 350, 365, 378, 379, 388, 391, 454, 458, 468, 502, 520, 524, 537, 557, 632, 676, 707, 729, 731, 746, 880, 880, 893, 923, 937, 942, 987, 987, 990, 992]}, "(0, ζ, 0)": {"ζ = 0": [-78, 0, 0, 0, 36, 63, 69, 69, 76, 84, 93, 97, 99, 128, 131, 142, 144, 154, 158, 160, 187, 188, 193, 204, 206, 214, 222, 223, 245, 247, 248, 253, 258, 267, 277, 279, 282, 288, 291, 291, 293, 306, 306, 316, 317, 323, 349, 355, 357, 369, 373, 376, 396, 401, 448, 455, 461, 498, 518, 543, 553, 568, 635, 650, 700, 715, 731, 742, 868, 893, 902, 913, 939, 940, 987, 988, 991, 992], "ζ = 1/2*": [23, 25, 36, 47, 54, 58, 61, 67, 83, 93, 93, 99, 115, 120, 126, 127, 150, 154, 158, 161, 174, 190, 193, 206, 209, 213, 224, 225, 232, 236, 241, 253, 254, 268, 275, 282, 285, 290, 298, 304, 305, 305, 313, 315, 318, 324, 344, 344, 356, 360, 379, 384, 386, 392, 440, 455, 474, 500, 525, 536, 545, 561, 639, 664, 705, 711, 736, 748, 877, 884, 900, 910, 939, 943, 986, 988, 991, 994], "ζ = 1": [6, 41, 60, 60, 64, 68, 79, 82, 84, 90, 91, 93, 113, 116, 125, 132, 141, 149, 163, 170, 174, 183, 187, 194, 208, 222, 223, 226, 227, 235, 240, 248, 261, 272, 274, 280, 280, 288, 292, 306, 308, 308, 315, 316, 322, 327, 331, 348, 350, 365, 378, 379, 388, 391, 454, 458, 468, 502, 520, 524, 537, 557, 632, 676, 707, 729, 731, 746, 880, 880, 893, 923, 937, 942, 987, 987, 990, 992]}, "(0, 0, ζ)": {"ζ = 0": [-78, 0, 0, 0, 36, 63, 69, 69, 76, 84, 93, 97, 99, 128, 131, 142, 144, 154, 158, 160, 187, 188, 193, 204, 206, 214, 222, 223, 245, 247, 248, 253, 258, 267, 277, 279, 282, 288, 291, 291, 293, 306, 306, 316, 317, 323, 349, 355, 357, 369, 373, 376, 396, 401, 448, 455, 461, 498, 518, 543, 553, 568, 635, 650, 700, 715, 731, 742, 868, 893, 902, 913, 939, 940, 987, 988, 991, 992], "ζ = 1/4*": [-54, 20, 24, 31, 36, 64, 66, 71, 76, 80, 95, 96, 104, 122, 127, 129, 145, 156, 158, 163, 189, 192, 196, 199, 205, 211, 228, 233, 238, 240, 247, 248, 254, 268, 271, 276, 289, 290, 293, 299, 300, 307, 312, 312, 317, 323, 340, 345, 366, 367, 373, 379, 393, 399, 449, 452, 468, 490, 525, 540, 547, 554, 643, 653, 702, 719, 732, 748, 871, 896, 897, 910, 939, 940, 987, 990, 991, 992], "ζ = 1/2": [18, 18, 39, 39, 57, 57, 62, 62, 91, 91, 96, 96, 108, 108, 119, 119, 144, 144, 159, 159, 183, 183, 205, 205, 211, 211, 223, 223, 241, 241, 246, 246, 262, 262, 282, 282, 285, 285, 295, 295, 311, 311, 313, 313, 319, 319, 337, 337, 364, 364, 380, 380, 394, 394, 450, 450, 479, 479, 533, 533, 540, 540, 652, 652, 716, 716, 746, 746, 884, 884, 904, 904, 940, 940, 989, 989, 991, 991]}}, "density_of_states": {"bin_width_cm-1": 50, "percent_of_modes": [4, 10, 7, 8, 10, 10, 10, 8, 1, 4, 4, 1, 1, 1, 5, 0, 0, 4, 4, 5], "percent_imaginary": 1.0}, "mean_frequency_cm-1": null, "zero_point_energy_meV_per_atom": null, "vibrational_entropy_J_per_K_mol_atoms": null, "isochoric_heat_capacity_J_per_K_mol_atoms": null}, "structure": {"cell": {"a": 14.189, "b": 7.21, "c": 10.144, "beta": 127.15}, "sites": [["Mg", "4c", 0.25, 0.25, 0], ["V", "4e", 0, 0.4643, 0.25], ["V", "8f", 0.1231, 0.1031, 0.1823], ["O", "4a", 0, 0, 0], ["O", "8f", 0.0748, 0.3264, 0.2007], ["O", "8f", 0.0932, 0.3878, 0.9023], ["O", "8f", 0.1688, 0.0266, 0.8451], ["O", "8f", 0.2313, 0.131, 0.1689]], "relaxed_in": "r²SCAN", "starting_structure": "a calculated one from the Alexandria database"}, "ground_state": {"method": "r²SCAN", "program": "our DFT code", "energy_above_hull_meV_per_atom": 131, "magnetic_order": "ferromagnetic", "kind_of_order_is_decided_in_this_method": false}, "notes_on_the_results": {"notes": ["The imaginary modes weren't calculated again with more k-points, although too few can make one where the bands are steep.", "There are imaginary modes at 4 of the 6 wavevectors that were calculated. The lowest calculated mode is 78i cm⁻¹ at Γ. It has 77% of its kinetic energy on O and 13% on Mg. O moves furthest. So in r²SCAN the crystal would distort at 0 K, but that functional can invent such a mode in a magnetic metal. In our test it gave a stable ferromagnet (hcp Co) a mode of about 250i cm⁻¹ in two codes, where PBEsol has a real one at 266 cm⁻¹.", "The sums over the modes don't count as values, since they need every mode to be real. With every imaginary mode, which is 1.0% of all, taken as a real one of the same size, the sums over the zone give a mean frequency of 374 cm⁻¹, a zero-point energy of 69.6 meV per atom, and at 298 K an entropy of 22.4 and a heat capacity of 18.7 J/(K·mol of atoms). The lowest gap in the spectrum runs from 401 to 439 cm⁻¹.", "It's calculated as a metal, without LO–TO splitting, so if the real crystal has a gap, the top of each band of modes may be too low.", "The forces are those of its calculated ferromagnetic order at 0 K.", "The remaining notes are on the crystal's structure and ground state.", "The magnetic order is undecided, since the lowest states are too close to rank with confidence."]}, "run_times": {"this_property": ["Our DFT code, r²SCAN single point, 192 runs (spin-polarised): from 38 s (26 atoms, 128 k-points) to 3.6 min (52 atoms, 64 k-points) on 16 vCPUs, summing to 7.2 h.", "phonopy, phonon spectrum and thermal properties from given force constants (26 atoms): 6 s on 4 vCPUs (Intel Xeon).", "phonopy, phonon density of states from given force constants (26 atoms): 2 s on 4 vCPUs (Intel Xeon).", "phonopy, phonon dispersion from given force constants (26 atoms): 2 s on 4 vCPUs (Intel Xeon).", "Together these used 116 vCPU-hours."]}}